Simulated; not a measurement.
{"formula": "Cu2MgO4", "space_group": "I4_1/a", "property": "orbital make-up of the electronic states", "method": {"name": "r²SCAN, with Löwdin's projections of the states", "program": "our DFT code", "known_error": "In our tests on 61 crystals, our DFT code and VASP agreed within 0.05 eV on a centre and 1 point on a share nine times in ten, but another choice of orbitals often changes a share by 10 to 60% of itself, and typically moves a centre by 0.1 eV, or by 0.3 for an early metal's d and 0.7 for a metal's p."}, "notes": ["Our DFT code projects the states on free atoms' orbitals, made orthogonal by Löwdin's method, and our own script averages over energy, so counts and shares are approximate.", "A shell's centre is the mean energy of the middle 80% of its filled states, over all its element's atoms, and its marks are the means around their 10% and 90% points. Its count includes its share of the bonds, so a formally empty shell has one too.", "What a shell has below the lowest energy that is counted, as in the 2s bands of N, O and F, is left out, so its count can be short.", "Energies are from the valence-band top, and states are counted down to −12 eV. A shell may have gaps between its marks, so its centre is a mean and needn't be a level. Weight in a distant band can pull a mark far out, and the centre too.", "The shares of the highest filled and the lowest empty state are means over any states that are degenerate with them. Those within 0.3 eV can differ, since a flatter band nearby can outweigh that state.", "The rest of the states lies in shells that aren't named, such as most elements' outer s, or in no orbital, as between the atoms. Most metals' empty p shells aren't projected on, so their neighbours' counts and shares take in part of that weight.", "The remaining notes are on the crystal's structure and ground state.", "In our tests on oxides and fluorides of Cu or Ag that is beyond divalent, the gap in r²SCAN was typically 45 to 65% narrower than HSE06's, which may itself be too wide."], "caution": "The crystal's structure or ground state is in some doubt; see the notes after the results.", "structure": {"origin_choice": 2, "cell": {"a": 5.369, "c": 9.312}, "sites": [["Cu", "8c", 0, 0, 0], ["Mg", "4b", 0, 0.25, 0.625], ["O", "16f", 0.1568, 0.0468, 0.8272]], "relaxed_in": "r²SCAN", "starting_structure": "a calculated one from the Materials Project"}, "values": {"filled_shells": {"Cu 3d": {"electrons_per_atom": 9.0, "centre_eV": -3.01, "lower_mark_eV": -5.4, "upper_mark_eV": -1.0}, "O 2p": {"electrons_per_atom": 5.0, "centre_eV": -2.77, "lower_mark_eV": -5.6, "upper_mark_eV": -0.5}}, "shares_within_0.3_eV_of_the_valence_band_top_percent": {"O 2p": 83, "Cu 3d": 16, "the rest": 2}, "shares_within_0.3_eV_of_the_conduction_band_bottom_percent": {"O 2p": 52, "Cu 3d": 42, "the rest": 6}, "shares_of_the_highest_filled_state_percent": {"O 2p": 87, "Cu 3d": 12, "the rest": 1}, "shares_of_the_lowest_empty_state_percent": {"O 2p": 49, "Cu 3d": 44, "the rest": 6}}, "ground_state": {"method": "r²SCAN", "program": "our DFT code", "energy_above_hull_meV_per_atom": 11, "magnetic_order": "none"}, "notes_on_the_results": {"notes": ["The remaining notes are on the crystal's structure and ground state.", "The crystal's relaxation moved far from the starting structure."]}, "run_times": {"this_property": ["Our DFT code, r²SCAN single point with density of states (14 atoms, 7×7×7 k-mesh, 12×12×12 k-mesh for the density of states): 10 s on 16 vCPUs (AMD EPYC)."]}}